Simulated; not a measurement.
{"formula": "SrLaCoRuO6", "space_group": "Pc", "property": "altermagnetism and spin splitting", "method": {"name": "r²SCAN+U (U = 2.3 eV on Co)", "program": "dft", "known_error": "Its classing of a given order agreed with a second analysis for all 137 antiferromagnets in our tests, so it is as sure as the calculated order and structure."}, "notes": ["These values belong to the calculated collinear order, which may well not be the real one, and another order would have others.", "The remaining notes are on the crystal's structure and ground state.", "r²SCAN+U can choose the wrong magnetic order, or give one to a crystal that really has none."], "caution": "The crystal's structure or ground state is in some doubt; see the notes after the results.", "structure": {"cell": {"a": 5.584, "b": 5.616, "c": 9.657, "beta": 125.42}, "sites": [["Sr", "2a", 0, 0.2181, 0], ["La", "2a", 0.4858, 0.2894, 0.4994], ["Co", "2a", 0.2447, 0.2471, 0.7489], ["Ru", "2a", 0.746, 0.2483, 0.2501], ["O", "2a", 0.0642, 0.0451, 0.2898], ["O", "2a", 0.4392, 0.464, 0.2153], ["O", "2a", 0.5031, 0.0309, 0.7107], ["O", "2a", 0.5632, 0.2652, 0.0071], ["O", "2a", 0.9073, 0.2392, 0.4927], ["O", "2a", 0.9931, 0.4787, 0.7859]], "relaxed_in": "r²SCAN+U (U = 2.3 eV on Co)", "starting_structure": "a calculated one from the Alexandria database"}, "values": {"is_altermagnet": false, "largest_spin_moment_within_a_sphere_μB": 2.59, "best_other_order_less_best_altermagnet_meV_per_magnetic_atom": -6.7}, "ground_state": {"method": "r²SCAN+U", "program": "dft", "energy_above_hull_meV_per_atom": 0, "magnetic_order": "antiferromagnetic"}, "notes_on_the_results": {"notes": ["In the calculated order, spins are opposed in all of the Co–Ru pairs at 3.93 Å and in 1/3 at 3.94 Å. The real crystal's pattern can be another.", "It isn't an altermagnet, since a translation takes one spin's atoms to the other's, which makes the two spins' bands the same at every k-point. Of the orders that were searched, the best altermagnet lies 6.7 meV per Co or Ru atom higher. That compares the best order of each sort on the structure and k-points of the search's rougher runs, and so leaves out what each gains by relaxing.", "The remaining notes are on the crystal's structure and ground state.", "The crystal has moments on Ru, which has no U, and in our tests on such compounds the gap in r²SCAN+U was typically a third of HSE06's.", "The ground state leaves out spin–orbit coupling, which is strong on Ru, and can change or remove the moments, and with them the order and any gap."]}}